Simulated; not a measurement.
{"formula": "Ca6Cu2Zn", "space_group": "Immm", "property": "orbital make-up of the electronic states", "method": {"name": "r²SCAN, with Löwdin's projections of the states", "program": "our DFT code", "known_error": "In our tests on 61 crystals, our DFT code and VASP agreed within 0.05 eV on a centre and 1 point on a share nine times in ten, but another choice of orbitals often changes a share by 10 to 60% of itself, and typically moves a centre by 0.1 eV, or by 0.3 for an early metal's d and 0.7 for a metal's p."}, "notes": ["Our DFT code projects the states on free atoms' orbitals, made orthogonal by Löwdin's method, and our own script averages over energy, so counts and shares are approximate.", "A shell's centre is the mean energy of the middle 80% of its filled states, over all its element's atoms, and its marks are the means around their 10% and 90% points. Its count includes its share of the bonds, so a formally empty shell has one too.", "In our tests against measurement (in arXiv:1505.05245 and arXiv:2007.11150), r²SCAN put the d states of Zn and Cd 1.6 to 3.2 eV too high.", "Energies are from the Fermi level, and states are counted down to −12 eV, or −17 for Zn 3d. A shell may have gaps between its marks, so its centre is a mean and needn't be a level. Weight in a distant band can pull a mark far out, and the centre too.", "Densities of states are of both spins, and are converged to about 5%, except beside narrow peaks and in dips. Those at the Fermi level are averaged over about 0.1 eV, so beside a steep edge they take in its tail.", "The empty d shell of Ca is projected on for the shares, and not for the counts.", "The d shell of Ca is wide enough to take in part of the neighbours' states, so its weight at the Fermi level can be too high."], "caution": "Some of these results are doubtful; see the notes after them.", "structure": {"cell": {"a": 9.755, "b": 10.111, "c": 10.737}, "sites": [["Ca", "8l", 0, 0.305, 0.2342], ["Ca", "8m", 0.1991, 0, 0.1736], ["Ca", "8n", 0.283, 0.3191, 0], ["Cu", "4g", 0, 0.127, 0], ["Cu", "4i", 0, 0, 0.3867], ["Zn", "2b", 0, 0.5, 0.5], ["Zn", "2d", 0.5, 0, 0.5]], "relaxed_in": "r²SCAN", "starting_structure": "a calculated one from the Alexandria database"}, "values": {"filled_shells": {"Cu 3d": {"electrons_per_atom": 9.9, "centre_eV": -3.04, "lower_mark_eV": -3.4, "upper_mark_eV": -2.6}, "Zn 3d": {"electrons_per_atom": 10.0, "centre_eV": -7.05, "lower_mark_eV": -7.2, "upper_mark_eV": -6.9}}, "states_at_the_fermi_level_per_eV_per_atom": 0.87, "mean_states_per_eV_per_atom_in_ranges_from_the_fermi_level": {"−1.5 to 0 eV": 0.51, "−0.3 to 0 eV": 0.76, "0 to 0.3 eV": 0.89, "0 to 1.5 eV": 0.86}, "shares_at_the_fermi_level_percent": {"Ca 3d": 58, "Cu 3d": 1, "the rest": 40}, "states_at_the_fermi_level_per_eV_per_atom_of_its_element": {"Ca 3d": 0.76, "Cu 3d": 0.052, "Zn 3d": 0.004}}, "ground_state": {"method": "r²SCAN", "program": "our DFT code", "energy_above_hull_meV_per_atom": 41, "magnetic_order": "ferromagnetic"}, "notes_on_the_results": {"notes": ["Within 1.5 eV of the Fermi level the density of states, per eV and atom and averaged over about 0.1 eV, is highest (1.07) at +0.60 eV. Within 1.5 eV of the Fermi level it is lowest (0.25) at −1.35 eV.", "The rest of the states lies in shells that aren't named, such as most elements' outer s, or in no orbital, as between the atoms. At the Fermi level it is so large that the named shells are a poor description. Most metals' empty p shells aren't projected on, so their neighbours' counts and shares take in part of that weight.", "The remaining notes are on the crystal's structure and ground state.", "DFT often gives a metal weak moments that the real one lacks, so this one's may not be real."]}, "run_times": {"this_property": ["Our DFT code, r²SCAN single point with density of states, 4 runs (18 atoms, 5×5×5 k-mesh, 10×10×10 k-mesh for the density of states, spin-polarised): 6.5 to 12 min each on 16 vCPUs, summing to 35 min.", "Of these, the runs added for the analysis of the shells (methods run: r²SCAN) used 3.9 vCPU-hours.", "Of these, the runs added for the analysis of the Fermi level (methods run: r²SCAN) used 5.4 vCPU-hours.", "A calculation may also rest on runs that weren't added for it."]}}